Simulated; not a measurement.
{"series": "CH3C(O)CC(CH3)O* → CH3C(O)CC(CH2)O* + H*, on the clean faces of conductors", "what_changes": "the face", "about": "These values are gathered from the members' own records, and the series may have further members that aren't given here. A pair of members is compared in the methods that have both. The methods disagree on it if two put it in opposite orders, each by more than any stated margin, and it's otherwise too close to tell if one is within that margin. Signs are counted likewise. A percentage is null where the mean size is within the margin. Agreement between methods doesn't show that they're right.", "quantities": [{"quantity": "the reaction's energy, in eV", "methods_and_checks": ["Plane-wave PAW DFT. rev-vdW-DF2 made the structures and vibrations, from starts that learned potentials proposed, and r²SCAN+rVV10, optB88-vdW and RPBE are single points on those structures. optB88-vdW is close kin to rev-vdW-DF2, so their agreement shows little, and RPBE has no dispersion, so it binds large fragments too weakly. A star marks what is adsorbed. Each fragment is alone in its cell on a clean face, where a film that grows is crowded and rough. Energies are electronic, with no zero-point energy unless they say so. Against 9 binding energies of H, O and small molecules on Ru, Rh and Ir, derived from measurements, the mean absolute error was 0.33 eV (29% of the mean size) in rev-vdW-DF2, 0.49 (43%) in r²SCAN+rVV10, 0.33 (29%) in optB88-vdW and 0.29 (25%) in RPBE. In rev-vdW-DF2, all of them were too strong. RPBE's error is mostly that of NH₃ and two alkanes, which it binds too weakly or not at all. In rev-vdW-DF2, 7 differences between them of over 0.2 eV (0.61 on average) were 25% off, and 100% had the right sign. So rev-vdW-DF2 missed our pass mark (0.2 eV and 25%, with differences under 50% off and 85% right in sign). Trends between faces are barely tested. No measured case had a halogen, a precursor or a large ligand, or was on Mo or a compound."], "members": [{"member": "Ir(211)", "rev-vdW-DF2": -0.12, "r²SCAN+rVV10": -0.32, "optB88-vdW": 0.01, "RPBE": 0.61}, {"member": "Mo(110)", "rev-vdW-DF2": -0.19, "r²SCAN+rVV10": -0.31, "optB88-vdW": -0.15, "RPBE": 0.01}], "agreement": {"margin": 0.05, "all methods but RPBE": {"on_each_member's_sign": {"agree": 1, "disagree": 0, "too_close_to_tell": 1}, "on_each_pair's_order": {"agree": 0, "disagree": 0, "too_close_to_tell": 1}}, "all methods": {"on_each_member's_sign": {"agree": 0, "disagree": 1, "too_close_to_tell": 1}, "on_each_pair's_order": {"agree": 0, "disagree": 0, "too_close_to_tell": 1}}, "r²SCAN+rVV10 against rev-vdW-DF2": {"on_each_member's_sign": {"agree": 2, "disagree": 0}, "on_each_pair's_order": {"agree": 0, "disagree": 0, "too_close_to_tell": 1}, "mean_difference": -0.16, "mean_absolute_difference_as_percent_of_the_mean_size": 103.2, "mean_absolute_difference_in_changes_between_members_as_percent_of_their_mean_size": 114.3}, "optB88-vdW against rev-vdW-DF2": {"on_each_member's_sign": {"agree": 1, "disagree": 0, "too_close_to_tell": 1}, "on_each_pair's_order": {"agree": 1, "disagree": 0}, "mean_difference": 0.085, "mean_absolute_difference_as_percent_of_the_mean_size": 54.8, "mean_absolute_difference_in_changes_between_members_as_percent_of_their_mean_size": 128.6}, "RPBE against rev-vdW-DF2": {"on_each_member's_sign": {"agree": 0, "disagree": 1, "too_close_to_tell": 1}, "on_each_pair's_order": {"agree": 1, "disagree": 0}, "mean_difference": 0.465, "mean_absolute_difference_as_percent_of_the_mean_size": 300.0, "mean_absolute_difference_in_changes_between_members_as_percent_of_their_mean_size": 757.1}}}, {"quantity": "the barrier, as the rise from the reactants to the highest of them, the top and the products, in eV", "methods_and_checks": ["Plane-wave PAW DFT. rev-vdW-DF2 made the structures and vibrations, from starts that learned potentials proposed, and r²SCAN+rVV10, optB88-vdW and RPBE are single points on those structures. optB88-vdW is close kin to rev-vdW-DF2, so their agreement shows little, and RPBE has no dispersion, so it binds large fragments too weakly. A star marks what is adsorbed. Each fragment is alone in its cell on a clean face, where a film that grows is crowded and rough. Energies are electronic, with no zero-point energy unless they say so. Against 15 barriers of small molecules on Ru, Rh, Ir and NiAl, derived from measurements (three are those of functionals that match molecular beams, one of them RPBE), the mean absolute error was 0.41 eV (46% of the mean size) in rev-vdW-DF2, 0.50 (55%) in r²SCAN+rVV10, 0.35 (39%) in optB88-vdW and 0.16 (18%) in RPBE. On average rev-vdW-DF2 put the 7 from the gas 0.56 eV (77%) too low, the 5 splittings on the surface 0.29 eV (31%) too low and the 3 recombinations 0.28 eV (22%) too high. In rev-vdW-DF2, 29 differences between them of over 0.2 eV (0.87 on average) were 58% off, and 86% had the right sign. So rev-vdW-DF2 missed our pass mark (0.2 eV and 25%, with differences under 50% off and 85% right in sign). RPBE met it. Trends between faces are barely tested. No measured case had a halogen, a precursor or a large ligand, or was on Mo or a silicide."], "members": [{"member": "Ir(211)", "rev-vdW-DF2": 0.86, "r²SCAN+rVV10": 0.89, "optB88-vdW": 0.89, "RPBE": 1.15}, {"member": "Mo(110)", "rev-vdW-DF2": 0.65, "r²SCAN+rVV10": 0.61, "optB88-vdW": 0.73, "RPBE": 0.84}], "agreement": {"margin": 0.05, "all methods but RPBE": {"on_each_member's_sign": {"agree": 2, "disagree": 0}, "on_each_pair's_order": {"agree": 1, "disagree": 0}}, "all methods": {"on_each_member's_sign": {"agree": 2, "disagree": 0}, "on_each_pair's_order": {"agree": 1, "disagree": 0}}, "r²SCAN+rVV10 against rev-vdW-DF2": {"on_each_member's_sign": {"agree": 2, "disagree": 0}, "on_each_pair's_order": {"agree": 1, "disagree": 0}, "mean_difference": -0.005, "mean_absolute_difference_as_percent_of_the_mean_size": 4.6, "mean_absolute_difference_in_changes_between_members_as_percent_of_their_mean_size": 33.3}, "optB88-vdW against rev-vdW-DF2": {"on_each_member's_sign": {"agree": 2, "disagree": 0}, "on_each_pair's_order": {"agree": 1, "disagree": 0}, "mean_difference": 0.055, "mean_absolute_difference_as_percent_of_the_mean_size": 7.3, "mean_absolute_difference_in_changes_between_members_as_percent_of_their_mean_size": 23.8}, "RPBE against rev-vdW-DF2": {"on_each_member's_sign": {"agree": 2, "disagree": 0}, "on_each_pair's_order": {"agree": 1, "disagree": 0}, "mean_difference": 0.24, "mean_absolute_difference_as_percent_of_the_mean_size": 31.8, "mean_absolute_difference_in_changes_between_members_as_percent_of_their_mean_size": 47.6}}}]}